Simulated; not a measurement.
{"step": "NH2NH* → NH2* + NH*", "face": "Ni(111)", "about": "Part of a network of reactions for the thermal atomic layer deposition of Ni on itself. The slab was cut from the crystal at rev-vdW-DF2's lattice (a = 3.497 Å), and is 6.1 Å thick, with its lowest 50% of atoms held. It's a magnet in rev-vdW-DF2, with up to 0.7 μB on an atom, and the learned potentials that proposed its structures take no spin. In rev-vdW-DF2's tests of this slab with Cl, CO and an adatom, a finer k-mesh than the energies' moved an energy of adsorption by up to 0.01 eV (0.8%), a wider cell (where the site was the same) by 0.007 eV (0.4%), and more held layers by 0.01 eV (0.6%), where the percentages are of those energies' mean size. r²SCAN+rVV10 makes the clean slab a stronger magnet than rev-vdW-DF2 does (0.81 μB an atom against 0.65), and can stand apart on it: counted from CH₄ and H₂, it puts a C atom 0.48 eV higher, against at most 0.13 on the pure metals without spin.", "method": "Plane-wave PAW DFT in our DFT code. rev-vdW-DF2 made the structures and vibrations, from starts that learned potentials proposed, and r²SCAN+rVV10, optB88-vdW and RPBE are single points on those structures. optB88-vdW is close kin to rev-vdW-DF2, so their agreement shows little, and RPBE has no dispersion, so it binds large fragments too weakly. A star marks what is adsorbed. Each fragment is alone in its cell on a clean face, where a film that grows is crowded and rough. Energies are electronic, with no zero-point energy unless they say so. The slab is Ni64, with its lowest 32 atoms held, in a cell of 0.85 nm² by 22.5 Å, with a dipole correction. Its k-mesh is 2×2 shifted for structures and 3×3 shifted for energies, which are extrapolated from a Gaussian smearing of 0.2 eV. Each energy had a search for lower electronic states. rev-vdW-DF2's also tested for a magnet, and the other methods have spin only where it found one. Wavenumbers are with the slab held still, so by the reduced mass the stretch of a bond to one of its atoms is too low, by up to about half where that atom is much the lighter. Reactants and products are each at their lowest found, and apart, from runs that aren't among those timed here. Atoms count as bonded within 1.22 times the sum of their covalent radii plus 0.1 Å, and hollows of different stacking aren't told apart.", "search": "The learned potential PET-MAD began 18 scans and 40 guesses with the bonds half made, and refined the lowest, which it also tried at 24 other places. Another learned potential climbed from 32 copies of the lowest tops. DFT tried 2 of the lowest paths, and a lower one may exist. Moves between sites and conformers are taken to be faster than the step. One calculator jumped between all these structures, which is the likely cause of any warning on its trajectory's energy.", "known_errors": ["Against 15 barriers of small molecules on Ru, Rh, Ir and NiAl, derived from measurements (three are those of functionals that match molecular beams, one of them RPBE), the mean absolute error was 0.41 eV (46% of the mean size) in rev-vdW-DF2, 0.50 (55%) in r²SCAN+rVV10, 0.35 (39%) in optB88-vdW and 0.16 (18%) in RPBE. On average rev-vdW-DF2 put the 7 from the gas 0.56 eV (77%) too low, the 5 splittings on the surface 0.29 eV (31%) too low and the 3 recombinations 0.28 eV (22%) too high. In rev-vdW-DF2, 29 differences between them of over 0.2 eV (0.87 on average) were 58% off, and 86% had the right sign. So rev-vdW-DF2 missed our pass mark (0.2 eV and 25%, with differences under 50% off and 85% right in sign). RPBE met it. Trends between faces are barely tested. No measured case had a halogen, a precursor or a large ligand, or was on Mo or a silicide.", "A random 162 steps were searched again on PET-MAD alone, about three times as hard and from another seed. In rev-vdW-DF2 its top was over 0.1 eV lower (about 14% of a typical barrier) in 24, and that much higher in 11. Only 10 of the lower ones were converged saddles that lead to the products, and those were at most 0.5 eV lower.", "As a test of the program alone, VASP made r²SCAN+rVV10 single points on the same structures for 1099 steps of smaller fragments without spin. Its barriers differed from our DFT code's by a mean 0.004 eV (0.6% of their mean size), and by at most 0.03."], "outcome": "The top is a saddle that was converged on DFT's forces, with a negative curvature along its mode. DFT relaxations from its two sides gave the structures before and after it. Those could stop at 0.05 eV/Å, so either may be a shelf and no true minimum.", "top_above_the_reactants_eV": {"rev-vdW-DF2": 0.63, "r²SCAN+rVV10": 0.78, "optB88-vdW": 0.61, "RPBE": 0.66, "range": "0.17 eV, 25% of their mean size (0.17 eV without RPBE)"}, "reaction_energy_eV": {"rev-vdW-DF2": -1.31, "r²SCAN+rVV10": -1.27, "optB88-vdW": -1.31, "RPBE": -1.23, "range": "0.08 eV, 6% of their mean size (0.04 eV without RPBE)", "signs": "agree"}, "rates": {"about": "By transition-state theory, at kT/h over the highest in free energy of the top and the two sides, with no tunnelling, diffusion or count of equivalent paths. Where two fragments meet, a constant is per site, and is to be multiplied by both coverages. The adsorbate's atoms vibrate harmonically on a rigid slab, with imaginary modes and those under 50 cm⁻¹ raised to that, which understates the entropy of what is loosely bound.", "°C": [200, 300, 400], "forward": {"rev-vdW-DF2_zero_point_change_to_the_top_eV": -0.12, "rev-vdW-DF2_prefactor_over_the_top_at_300_°C_per_s": "1.6e+13", "log10_rate_constant_per_s": {"rev-vdW-DF2": [7.6, 8.7, 9.4], "r²SCAN+rVV10": [6.1, 7.4, 8.4], "optB88-vdW": [7.9, 8.9, 9.6], "RPBE": [7.3, 8.4, 9.2], "range": [1.8, 1.5, 1.2], "range_without_RPBE": [1.8, 1.5, 1.2]}}, "backward": {"rev-vdW-DF2_zero_point_change_to_the_top_eV": -0.02, "rev-vdW-DF2_prefactor_over_the_top_at_300_°C_per_s": "1.2e+13", "log10_rate_constant_per_s": {"rev-vdW-DF2": [-7.4, -3.8, -1.2], "r²SCAN+rVV10": [-8.5, -4.7, -2.0], "optB88-vdW": [-7.2, -3.6, -1.1], "RPBE": [-7.0, -3.4, -0.9], "range": [1.5, 1.3, 1.1], "range_without_RPBE": [1.3, 1.1, 0.9]}}}, "in_rev-vdW-DF2": {"apart": {"NH2NH*": "N to 2 Ni; N to 1 Ni", "NH2*": "N to 2 Ni", "NH*": "N to 3 Ni"}, "along_the_path": {"before": {"eV_against_the_top_on_the_structures_mesh": -0.59, "parting_N1–N3_Å": 1.46, "bonded": "N to 2 Ni; N to 1 Ni"}, "top": {"eV_against_the_top_on_the_structures_mesh": 0.0, "parting_N1–N3_Å": 1.92, "bonded": "N to 3 Ni; N to 1 Ni"}, "after": {"eV_against_the_top_on_the_structures_mesh": -1.91, "parting_N1–N3_Å": 4.06, "bonded": "N to 3 Ni; N to 2 Ni"}}, "at_the_top": {"bonds_to_the_slab_Å": {"N1–Ni(s)": [1.85, 1.85, 2.24], "N3–Ni(s)": [1.9]}, "own_bonds_Å": {"N1–H2": 1.03, "N3–H4": 1.02, "N3–H5": 1.02}, "bader_charge_e": -0.54, "bader_charges_e": {"N1": -0.84, "H2": 0.38, "N3": -0.83, "H4": 0.37, "H5": 0.37}, "work_function_eV": {"clean": 5.33, "with_it": 4.3}, "d_band_centre_of_the_bonded_atoms_when_clean_eV": -1.46, "moment_of_the_cell_μB": {"clean": 41.45, "with_it": 40.83}, "largest_move_of_a_slab_atom_Å": 0.16, "wavenumbers_cm-1": "483i 159 164 391 414 503 581 650 722 775 875 1452 3318 3350 3439", "structure_Å": "N1 0.00 0.00 1.33; H2 -0.39 0.23 2.26; N3 1.58 -0.91 1.93; H4 2.05 -0.21 2.51; H5 1.21 -1.67 2.51; Ni(s) -1.60 0.92 0.05; Ni(s) -0.41 -1.26 0.05; Ni(s) 0.88 0.99 0.05; Ni(s) 2.15 -1.24 0.15"}}, "run_times": ["a search for a fragment's poses with the learned potential PET-MAD (69 atoms): 148 s on 16 vCPUs (AMD EPYC).", "a search for a step's saddles with the learned potential PET-MAD (69 atoms): 1,211 s on 16 vCPUs (Intel Xeon).", "rev-vdW-DF2 search for a saddle and its ends in our DFT code, with the learned potential PET-MAD choosing the steps (69 atoms): 1,629 s on 16 vCPUs (Intel Xeon).", "rev-vdW-DF2 relaxation of a slab in our DFT code (64 atoms): 78 s on 16 vCPUs (AMD EPYC).", "rev-vdW-DF2 single point on a slab in our DFT code, with a search for lower electronic states, 3 runs (64 to 69 atoms): 145 to 229 s each on 16 vCPUs (AMD EPYC, Intel Xeon).", "r²SCAN+rVV10 single point on a slab in our DFT code, with a search for lower electronic states, 2 runs (64 to 69 atoms): 550 to 564 s each on 16 vCPUs (AMD EPYC, Intel Xeon).", "optB88-vdW single point on a slab in our DFT code, with a search for lower electronic states, 2 runs (64 to 69 atoms): 143 to 158 s each on 16 vCPUs (AMD EPYC).", "RPBE single point on a slab in our DFT code, with a search for lower electronic states, 2 runs (64 to 69 atoms): 139 to 316 s each on 16 vCPUs (AMD EPYC, Intel Xeon).", "searches for saddles and their ends with a learned potential, and not DFT (69 atoms): 12 s on one shared H100.", "rev-vdW-DF2 force constants of an adsorbate by finite differences in our DFT code (69 atoms): 2,122 s on 16 vCPUs (Intel Xeon)."]}